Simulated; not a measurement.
{"formula": "ScInS2", "space_group": "R3m", "property": "electric field gradients and quadrupole couplings", "method": {"name": "r²SCAN", "program": "dft", "known_error": "In our tests on 74 crystals, 83 quadrupole couplings of various elements lay typically 10% from the measured ones, and within 25% four times in five, though small ones can be far off."}, "notes": ["The gradients are for atoms at rest. Vzz is the tensor's principal value of largest size. A coupling is the size of eQVzz/h, for the isotope's tabulated quadrupole moment Q (Stone, IAEA, INDC(NDS)-0833, 2021). A site's number counts its element's sites in the structure's order.", "Spin–orbit coupling is left out, which can move the gradients at and beside In. In our tests it moved some heavy elements' by next to nothing, and Bi's in Bi₂Se₃ by over half."], "caution": "The crystal's structure or ground state is in some doubt; see the notes after the results.", "values": {"sites": {"Sc": {"Vzz_1e21_V_per_m2": 0.2, "asymmetry": 0.0, "isotope": "45Sc", "quadrupole_coupling_size_MHz": 1.08, "highest_NQR_line_MHz": 0.231}, "In": {"Vzz_1e21_V_per_m2": -3.33, "asymmetry": 0.0, "Vzz_axis": "along c", "isotope": "115In", "quadrupole_coupling_size_MHz": 62.1, "highest_NQR_line_MHz": 10.4}, "S1": {"Vzz_1e21_V_per_m2": 1.76, "asymmetry": 0.0, "isotope": "33S", "quadrupole_coupling_size_MHz": 2.95, "highest_NQR_line_MHz": 1.47}, "S2": {"Vzz_1e21_V_per_m2": 1.81, "asymmetry": 0.0, "isotope": "33S", "quadrupole_coupling_size_MHz": 3.05, "highest_NQR_line_MHz": 1.52}}}, "structure": {"cell": {"a": 3.733, "c": 22.583}, "sites": [["Sc", "3a", 0, 0, 0], ["In", "3a", 0, 0, 0.1703], ["S", "3a", 0, 0, 0.396], ["S", "3a", 0, 0, 0.6016]], "relaxed_in": "r²SCAN", "starting_structure": "a calculated one from the Alexandria database"}, "ground_state": {"method": "r²SCAN", "program": "dft", "energy_above_hull_meV_per_atom": 57, "magnetic_order": "none"}, "notes_on_the_results": {"notes": ["By Löwdin's projections, In's p orbital along the axis of Vzz holds 0.37 electrons, and the two across it 0.33 each on average. These counts move charge from anions to cations, so they compare only between sites with like neighbours, and to about 0.03 electron. So small an imbalance says little about the gradient.", "The remaining notes are on the crystal's structure and ground state.", "Another structure of this formula, one built by analogy with a form of TlScS₂, in space group P6_3/mmc, lies 15 meV per atom below the crystal.", "At its size, the gap in r²SCAN is typically 20 to 40% too narrow, by our tests, and can be under half the real one."]}, "run_times": {"this_property": ["r²SCAN single point with electric field gradients (4 atoms, 400 k-points): 6 s on 4 vCPUs (Intel Xeon).", "r²SCAN single point (4 atoms, 400 k-points): 5 s on 4 vCPUs (Intel Xeon).", "Together these used 44 vCPU-seconds."]}}